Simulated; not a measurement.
{"formula": "Ca3Pd4Ga4", "space_group": "I-43m", "property": "optical response and colour of a metal", "method": {"name": "r²SCAN", "program": "dft", "known_error": "In our tests on 21 metals, its reflectance near 633 nm missed the measured one by 4 percentage points in the median, but by 19 to 28 in copper, TiN and AuAl₂, and in an earlier test by 38 in VN."}, "notes": ["The spectrum is that of independent particles, without local fields or spin–orbit coupling. The free electrons' damping isn't calculated, but taken as 0.1 eV. The transitions between bands are smeared by 0.1 eV, and their lifetimes, which would smooth peaks and dips, are left out.", "A reflectance is a flat surface's at normal incidence, and the colour is that of its mirror reflection in daylight. They and ε are means over polarisations. The film is free-standing and has that mean ε, and the sunlight is AM1.5G. The sphere is far smaller than the wavelength, and a value for a range is a mean over photon energy. The dip is the lowest clear local minimum from 390 to 750 nm, and its place is only rough.", "The lowest plasmon is taken as the first energy at which ε₁ rises through zero with an ε₂ under 2, or under 5 if that zero is sharp. The strongest peak of energy loss can lie far higher. Over 8 eV ε₁ often grazes zero, so the plasmon can be many eV wide, and another zero could have counted. Its energy hasn't been tested against measurement."], "values": {"unscreened_plasma_energy_of_free_electrons_eV": 3.15, "lowest_plasmon_eV": 11.37, "interband_onset_eV": null, "reflectance_percent": {"450 nm": 50, "550 nm": 49, "633 nm": 72, "650 nm": 74}, "permittivity_at_633_nm": {"ε1": -11, "ε2": 7.9}, "dip_in_reflectance": {"wavelength_nm": 510, "reflectance_percent": 41}, "interband_ε2": {"0.5 eV": 71, "0.75 eV": 70, "1 eV": 47, "1.25 eV": 34, "1.5 eV": 24, "2 eV": 7.3, "3 eV": 7.6, "5 eV": 5.1}, "plasmonic_quality_−ε1/ε2_at_633_nm": 1.3, "colour_CIELAB": {"L*": 78, "a*": 16, "b*": 5, "C*": 17}, "sunlight_absorbed_by_an_opaque_piece_percent": 36, "daylight_through_a_10_nm_film_percent": 47, "absorption_of_a_small_sphere_in_water_um2_per_um3": {"400 to 700 nm": 28, "700 to 1350 nm": 4.2}, "mean_interband_ε2_from_800_to_2500_nm": 50}, "structure": {"cell": {"a": 7.699}, "sites": [["Ca", "6b", 0, 0.5, 0.5], ["Pd", "8c", 0.1344, 0.1344, 0.1344], ["Ga", "8c", 0.313, 0.313, 0.313]], "relaxed_in": "r²SCAN", "starting_structure": "a calculated one from the Alexandria database"}, "ground_state": {"method": "r²SCAN", "program": "dft", "energy_above_hull_meV_per_atom": 27, "magnetic_order": "none"}, "notes_on_the_results": {"notes": ["The mean ε₁ first rises through zero at 0.37 eV, but with an ε₂ of 77 that is too damped to count as a plasmon. The lowest zero that is sharp, or has little loss, is the plasmon at 11.37 eV.", "Up to 8 eV, the mean ε₂ of the transitions between bands has local peaks of 87 at 0.6 eV and 11 at 2.7 eV. It is already over 1 at 0.3 eV, the lowest energy that is looked at, so no onset is given. A clear window, in which it stays under 1 just above the plasmon, is looked for only where the plasmon lies under 5 eV.", "Between 0.5 and 5 eV, a small sphere of it in water absorbs with its most prominent peak at 2.25 eV, where its cross-section for each volume is 35 μm² per μm³ and ε is −3.4 + 6.9i. By 5 eV that cross-section has risen further, to 81. The sphere's plasmon needs ε₁ near −3.5 and a small ε₂."]}, "run_times": {"this_property": ["r²SCAN single point with independent-particle optics (11 atoms, 7×7×7 k-mesh, 179 bands, k·p interpolation between the k-points): 90 s on 4 vCPUs (AMD EPYC)."]}}